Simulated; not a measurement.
{"formula": "SrCdTl2", "space_group": "Fm-3m", "property": "relaxed structure and formation energy", "method": {"name": "r²SCAN", "program": "our DFT code", "known_error": "On alloys and other crystals with few anions or none in our tests, it missed measured formation enthalpies by 0.05 eV per atom and volumes by 1.5% on average. Its competing phases and elements may have used any of our builds. Put on one zero, their energies agreed within 0.13 meV per atom in nine of ten, but about one magnetic run in fifty ended in another state."}, "notes": ["A learned potential took the relaxation's first steps, and DFT finished it. No distortion of lower symmetry was looked for, except any that an order of spins or orbitals brings, so the crystal may be unstable against one.", "The values with spin–orbit coupling rest on a further run, with no atom moved. All the others leave it out. In our tests on six compounds, our DFT code and VASP differed by 0.01 eV per atom on average in the coupling's effect on the formation energy.", "The hull is built from a list of measured and predicted phases of these elements, in the same method. Most of those were relaxed by a learned potential and then loosely by DFT, which in a few left the potential's cell as it was.", "Without spin–orbit coupling, which lowers free atoms of Tl, Pb, Bi and Po, the cohesive energy is too high.", "The states at the Fermi level are averaged over about 0.1 eV.", "The formation energy is relative to fcc Sr (ferromagnetic in r²SCAN, unlike the real metal; the moments lower that metal by about 8 meV per Sr atom), hcp Cd and hcp Tl.", "Our list of phases has no other structure of this formula, so none was compared.", "The relaxed crystal is itself among the listed phases, one from the Materials Project."], "values": {"formation_energy_eV_per_atom": -0.284, "energy_above_hull_meV_per_atom": 66, "cohesive_energy_eV_per_atom": 2.04, "band_gap_eV": 0.0, "states_at_fermi_level_per_eV_per_atom": 0.36, "unenhanced_sommerfeld_coefficient_mJ_per_K2_per_mol_of_atoms": 0.84, "density_g_per_cm3": 8.89, "volume_Å3_per_atom": 28.43, "magnetic_order": "none", "formation_energy_with_spin_orbit_eV_per_atom": -0.322, "band_gap_with_spin_orbit_eV": 0.0, "states_at_fermi_level_with_spin_orbit_per_eV_per_atom": 0.27, "dimensions_of_bonding": 3, "is_polar": false, "nearest_neighbours_Å": {"Cd–Tl": 3.33, "Sr–Tl": 3.33}, "neighbours": {"Sr": "8 Tl at 3.33 Å and 6 Cd at 3.85 Å", "Cd": "8 Tl at 3.33 Å and 6 Sr at 3.85 Å", "Tl": "4 Cd at 3.33 Å and 4 Sr at 3.33 Å"}, "shortest_distances_of_other_pairs_Å": {"Tl–Tl": 3.85}, "lowest_mixture_of_other_formulas": [{"formula": "SrTl2", "space_group": "P6_3/mmc", "share_of_atoms": 0.682, "formation_energy_eV_per_atom": -0.447, "structure_is_from": "the Materials Project"}, {"formula": "SrCd11", "space_group": "I4_1/amd", "share_of_atoms": 0.273, "formation_energy_eV_per_atom": -0.167, "structure_is_from": "the Materials Project"}, {"formula": "Tl", "share_of_atoms": 0.045}], "energy_above_that_mixture_meV_per_atom": 66}, "structure": {"cell": {"a": 7.691}, "sites": [["Sr", "4a", 0, 0, 0], ["Cd", "4b", 0.5, 0.5, 0.5], ["Tl", "8c", 0.25, 0.25, 0.25]], "relaxed_in": "r²SCAN", "before_relaxation": {"source": "a calculated one from the Materials Project", "space_group": "Fm-3m", "cell": {"a": 7.773}, "sites": [["Sr", "4a", 0, 0, 0], ["Cd", "4b", 0.5, 0.5, 0.5], ["Tl", "8c", 0.25, 0.25, 0.25]]}}, "notes_on_the_results": {"notes": ["No moments survive from a start with parallel spins."]}, "run_times": {"relaxation_and_ground_state": ["The learned potential PET-MAD, first guess at the structure, which DFT may not use (4 atoms): 12 s on 4 vCPUs (AMD EPYC).", "Our DFT code, r²SCAN single point, 4 runs (4 atoms): from 5 s (7×7×7 k-mesh, light settings) to 9 s (7×7×7 k-mesh, spin-polarised, light settings) on 4 vCPUs (Intel Xeon), summing to 27 s.", "Our DFT code, r²SCAN relaxation, 3 runs (4 atoms, 4 steps): from 8 s (6×6×6 k-mesh) to 20 s (12×12×12 k-mesh) on 4 vCPUs (Intel Xeon), summing to 39 s.", "Our DFT code, r²SCAN single point with band energies, 4 runs (4 atoms, 7×7×7 k-mesh): from 6 s (bands at 9 k-points) to 15 s (bands at 233 k-points) on 4 vCPUs (Intel Xeon), summing to 39 s.", "Our DFT code, r²SCAN single point with density of states (4 atoms, 11×11×11 k-mesh): 14 s on 4 vCPUs (Intel Xeon).", "Our DFT code, r²SCAN+SOC single point with density of states (4 atoms, 11×11×11 k-mesh): 6 s on 16 vCPUs (Intel Xeon).", "Together these used 10 vCPU-minutes."]}}